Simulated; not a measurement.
{"formula": "SrCuO2", "space_group": "Cmcm", "property": "altermagnetism and spin splitting", "method": {"name": "r²SCAN", "program": "dft", "known_error": "Its classing of a given order agreed with a second analysis for all 137 antiferromagnets in our tests, so it is as sure as the calculated order and structure."}, "notes": ["In the calculated order, spins are opposed in half of the Cu–Cu pairs at 2.80 Å and in all at 3.59 Å. The real crystal's pattern can be another.", "The remaining notes are on the crystal's structure and ground state.", "r²SCAN can choose the wrong magnetic order, or give one to a crystal that really has none."], "caution": "The crystal's structure or ground state is in some doubt; see the notes after the results.", "values": {"is_altermagnet": false, "largest_spin_moment_within_a_sphere_μB": 0.5}, "structure": {"cell": {"a": 3.591, "b": 16.222, "c": 3.913}, "sites": [["Sr", "4c", 0, 0.168, 0.25], ["Cu", "4c", 0, 0.4384, 0.25], ["O", "4c", 0, 0.321, 0.25], ["O", "4c", 0, 0.5553, 0.25]], "relaxed_in": "r²SCAN", "starting_structure": "a calculated one from the Materials Project"}, "ground_state": {"method": "r²SCAN", "program": "dft", "energy_above_hull_meV_per_atom": 0, "magnetic_order": "antiferromagnetic"}, "notes_on_the_results": {"notes": ["It isn't an altermagnet, since a translation takes one spin's atoms to the other's, which makes the two spins' bands the same at every k-point. None of the orders that were searched is one.", "The remaining notes are on the crystal's structure and ground state.", "Without a U, the gap in r²SCAN of a compound with moments on an open d shell can be several times too narrow."]}}